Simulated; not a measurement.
{"material": "amorphous Hf₄₂Zr₃₀Ti₂₈ oxide", "family": "amorphous high-κ oxides", "design": {"base": "Hf", "second": "Zr", "second_percent": 30, "third": "Ti", "third_percent": 28, "fourth": null, "fourth_percent": 0, "nitrogen": 0}, "nominal_atomic_percent": {"Hf": 14.0, "O": 66.67, "Ti": 9.33, "Zr": 10.0}, "method": "One cell of this glass, which learned potentials quenched from the melt and DFT then relaxed. One cell's values scatter about the glass's. Springs kept the hot anions from pairing. So fast a quench leaves more disorder than a real glass has, and the composition may really crystallise or unmix. VASP then calculated the cells in r²SCAN+rVV10 at one k-point, without spin. A cell counts as relaxed if no force is over 0.15 eV/Å. A learned potential proposes how the ions follow a strain or a field, and directions in which it slides are pinned. That can leave one cell's modulus a fifth too high. The moduli are Voigt's averages, an upper bound. Neighbours are counted within 1.32 times the cation's usual distance to its three nearest anions, and their means are over the cations. The mean bond length averages each kind of bond's median. The formation energy is from the elements' crystals and molecules, whose runs had their own cutoff and k-meshes, with no correction. The electrons' responses are plain r²SCAN's. The spectrum is of independent electrons on a finer mesh, with the empty bands raised by HSE06's shift. Tauc's line is fitted where α is 30,000 to 200,000 per cm, and no gap is given where it ends well below the cells' lowest transitions. The index is at 633 nm, from ε∞ in a finite field, with that spectrum's dispersion.", "check_against_measurements": {"summary": "Against measurements on dense films and bulk glasses of oxides and oxynitrides, this method's mean error, and its root-mean-square error in a change, were: density 1% low and 5% (45 cases); Young's modulus 18% low and 21% (29 cases); index 1% high and 3% (34 cases); dielectric constant κ 3% low and 37% (76 cases); Tauc gap 13% low and 23% (31 cases, and 1 with no value). Over amorphous materials of all sorts, they were 1% high and 2% for 50 bond lengths, and 1% high and 13% for 53 coordination numbers. No formation energy or thermal conductivity was compared.", "properties": {"density": {"bar": "met", "least_change_taken_as_resolved": "12%"}, "Young's modulus": {"bar": "missed, with an error in a change of 21% (23% among films), against a bar of 11% and 64% for predicting no change", "least_change_taken_as_resolved": "26%"}, "refractive index": {"bar": "missed, with an error in a change of 4.1% among films, against a bar of 3.5% and 19% for predicting no change", "least_change_taken_as_resolved": "7%"}, "dielectric constant κ": {"bar": "missed, with an error in a change of 37% (45% among films), against a bar of 15% and 90% for predicting no change", "least_change_taken_as_resolved": "57%"}, "Tauc gap": {"bar": "missed, with an error in a change of 23%, against a bar of 9% and 39% for predicting no change", "least_change_taken_as_resolved": "26%"}, "mean bond length": {"bar": "missed, with an error in a change of 2.7% among films, against a bar of 2% and 22% for predicting no change", "least_change_taken_as_resolved": "4%"}, "mean coordination number": {"bar": "missed, with an error in a change of 13% (15% among films), against a bar of 10% and 69% for predicting no change", "least_change_taken_as_resolved": "17%"}}}, "known_limit": "In the comparison with measurements, five of nine films with much La or Zr had a calculated κ of 1.6 to 1.8 times the measured one, though two of LaLuO₃ had a third too little. So a rise in κ that comes from adding either may not be real.", "atoms_in_the_cell": {"Hf": 14, "O": 66, "Ti": 9, "Zr": 10}, "density_g_per_cm3": 6.834, "youngs_modulus_gpa": 142.642, "mean_coordination": 6.242, "mean_bond_length_angstrom": 2.071, "formation_energy_ev_per_atom": -3.59, "static_dielectric_constant": 22.644, "refractive_index": 2.198, "tauc_gap_ev": 4.387, "bulk_modulus_gpa": 133.889, "shear_modulus_gpa": 53.932, "electronic_dielectric_constant": 4.649, "hse06_gap_between_levels_at_gamma_ev": 4.121, "failures": [], "structure_from_the_learned_potential": {"cubic_cell_side_angstrom": 10.698, "positions_angstrom": {"Hf": [[5.601, 6.425, 5.062], [3.814, 2.536, 8.208], [0.125, 6.239, 3.693], [4.985, 3.063, 5.072], [5.409, 8.659, 2.187], [1.448, 2.924, 0.373], [6.771, 9.613, 10.068], [10.122, 10.426, 0.832], [1.681, 10.626, 6.463], [5.144, 5.081, 0.179], [8.22, 6.958, 2.063], [8.366, 4.695, 5.745], [2.791, 10.395, 0.094], [1.546, 5.321, 8.927]], "O": [[9.33, 8.602, 6.531], [10.539, 6.614, 8.687], [2.309, 1.638, 7.184], [4.508, 5.06, 3.908], [9.174, 7.678, 3.777], [6.748, 2.459, 3.698], [8.308, 5.0, 3.591], [8.342, 5.254, 7.8], [2.867, 8.6, 9.832], [5.074, 6.596, 7.048], [3.548, 6.081, 9.733], [6.677, 5.629, 1.565], [1.013, 0.904, 10.685], [10.484, 0.673, 7.003], [10.147, 6.193, 1.848], [4.482, 7.01, 1.316], [4.855, 9.924, 0.519], [6.182, 8.808, 6.03], [7.08, 8.541, 1.098], [3.555, 9.539, 6.967], [6.314, 4.527, 5.53], [2.167, 6.558, 2.706], [6.594, 7.447, 3.506], [7.5, 6.686, 5.898], [10.089, 5.835, 5.58], [9.861, 2.705, 4.852], [4.079, 7.793, 4.365], [8.018, 8.527, 8.772], [0.049, 9.105, 9.96], [0.067, 4.063, 10.126], [0.606, 2.905, 2.232], [1.098, 7.735, 4.692], [8.709, 6.519, 10.613], [2.227, 8.822, 1.563], [6.674, 0.822, 1.448], [8.701, 10.614, 10.14], [2.189, 6.662, 7.449], [2.884, 4.257, 1.281], [4.438, 1.026, 4.864], [2.382, 9.897, 4.719], [0.893, 0.274, 2.59], [6.504, 5.579, 9.555], [8.052, 2.787, 6.582], [6.195, 0.758, 9.409], [1.29, 1.445, 4.791], [1.418, 4.67, 4.251], [3.617, 0.966, 9.512], [5.574, 3.413, 1.433], [0.817, 4.256, 7.31], [3.271, 2.912, 3.786], [3.303, 1.353, 1.376], [6.477, 9.964, 3.676], [2.447, 3.534, 9.379], [5.492, 2.215, 7.041], [9.135, 0.973, 2.278], [8.037, 0.394, 7.433], [8.39, 3.716, 1.0], [3.527, 3.741, 6.399], [3.966, 9.85, 3.04], [1.256, 6.424, 0.048], [8.622, 0.155, 4.705], [5.023, 3.286, 9.704], [7.955, 2.838, 9.225], [9.664, 8.58, 1.393], [5.578, 8.265, 9.037], [0.869, 9.139, 7.504]], "Ti": [[2.469, 8.309, 3.514], [10.317, 7.37, 0.025], [10.572, 1.704, 3.309], [9.088, 1.36, 6.016], [2.916, 4.69, 3.052], [7.271, 4.001, 2.285], [2.796, 7.282, 0.551], [7.066, 1.838, 8.079], [7.372, 0.839, 3.088]], "Zr": [[2.813, 0.911, 3.378], [6.961, 6.871, 8.031], [0.287, 7.249, 6.799], [4.659, 9.751, 5.184], [8.765, 4.561, 9.768], [1.605, 3.313, 5.835], [5.19, 1.686, 0.352], [3.796, 7.833, 8.13], [7.967, 8.718, 4.985], [9.604, 9.792, 8.282]]}}, "structure_relaxed_by_dft": {"cubic_cell_side_angstrom": 10.597, "positions_angstrom": {"Hf": [[5.571, 6.402, 5.026], [3.774, 2.521, 8.111], [0.071, 6.119, 3.637], [4.896, 3.073, 5.034], [5.313, 8.596, 2.175], [1.483, 2.881, 0.385], [6.699, 9.513, 9.971], [10.014, 10.372, 0.851], [1.684, 10.526, 6.403], [5.082, 4.973, 0.216], [8.119, 6.911, 2.024], [8.333, 4.609, 5.695], [2.666, 10.257, 0.005], [1.527, 5.268, 8.863]], "O": [[9.275, 8.559, 6.467], [10.417, 6.593, 8.632], [2.24, 1.658, 7.112], [4.437, 5.06, 3.892], [9.118, 7.614, 3.736], [6.697, 2.409, 3.686], [8.377, 4.952, 3.528], [8.289, 5.162, 7.723], [2.831, 8.458, 9.726], [5.032, 6.454, 7.0], [3.525, 5.996, 9.638], [6.609, 5.539, 1.584], [0.942, 0.936, 10.539], [10.403, 0.706, 7.011], [10.059, 6.166, 1.767], [4.474, 6.923, 1.31], [4.747, 9.836, 0.48], [6.085, 8.63, 5.975], [6.972, 8.45, 1.086], [3.527, 9.47, 6.902], [6.303, 4.494, 5.384], [2.12, 6.485, 2.629], [6.562, 7.384, 3.467], [7.479, 6.617, 5.848], [10.019, 5.758, 5.551], [9.833, 2.794, 4.898], [4.077, 7.769, 4.207], [7.975, 8.441, 8.7], [0.16, 9.082, 9.935], [0.08, 4.037, 10.077], [0.678, 2.888, 2.271], [1.083, 7.613, 4.65], [8.58, 6.479, 10.496], [2.236, 8.75, 1.565], [6.595, 0.703, 1.426], [8.613, 10.54, 10.021], [2.165, 6.571, 7.363], [2.949, 4.28, 1.215], [4.325, 1.061, 4.892], [2.35, 9.779, 4.642], [0.81, 0.256, 2.549], [6.455, 5.464, 9.482], [7.969, 2.743, 6.53], [6.096, 0.723, 9.282], [1.238, 1.395, 4.75], [1.427, 4.634, 4.232], [3.54, 0.92, 9.359], [5.545, 3.308, 1.454], [0.692, 4.201, 7.307], [3.265, 2.889, 3.677], [3.161, 1.382, 1.287], [6.438, 9.877, 3.733], [2.425, 3.499, 9.28], [5.457, 2.252, 6.961], [9.023, 1.083, 2.211], [7.941, 0.354, 7.306], [8.344, 3.656, 1.006], [3.44, 3.734, 6.332], [4.001, 9.917, 2.985], [1.24, 6.355, 0.047], [8.665, 0.205, 4.589], [4.97, 3.216, 9.632], [7.897, 2.769, 9.161], [9.496, 8.531, 1.361], [5.535, 8.15, 8.961], [0.892, 9.058, 7.47]], "Ti": [[2.397, 8.224, 3.473], [10.209, 7.308, 0.027], [10.434, 1.709, 3.308], [9.025, 1.344, 5.987], [2.895, 4.657, 3.016], [7.234, 3.941, 2.288], [2.783, 7.153, 0.564], [6.994, 1.809, 8.002], [7.305, 0.819, 3.061]], "Zr": [[2.755, 0.929, 3.304], [6.912, 6.775, 7.979], [0.279, 7.184, 6.731], [4.618, 9.696, 5.12], [8.693, 4.506, 9.676], [1.466, 3.279, 5.821], [5.101, 1.602, 0.349], [3.767, 7.734, 8.039], [7.906, 8.628, 4.954], [9.545, 9.723, 8.245]]}}, "run_times": ["melt and quench on the learned potential PET-MAD-S 1.6 (with VASP's single points, to correct its pressure), 6 runs (99 to 102 atoms): 7,162 to 9,526 s each on 4 vCPUs (AMD EPYC).", "r²SCAN+rVV10 relaxation in VASP, 6 runs (99 to 102 atoms): 422 to 8,548 s each on 16 vCPUs (AMD EPYC, Intel Xeon).", "r²SCAN response to a field in VASP, 4 runs (99 to 102 atoms): 1,162 to 2,145 s each on 16 vCPUs (AMD EPYC, Intel Xeon).", "r²SCAN+rVV10 force constants in VASP, 4 runs (99 to 102 atoms): 723 to 1,431 s each on 16 vCPUs (AMD EPYC, Intel Xeon).", "r²SCAN+rVV10 elastic constants in VASP, 5 runs (99 to 102 atoms): 1,148 to 2,291 s each on 16 vCPUs (AMD EPYC, Intel Xeon).", "HSE06 levels in VASP, 4 runs (99 to 102 atoms): 243 to 304 s each on 16 vCPUs (AMD EPYC, Intel Xeon).", "r²SCAN optical spectrum in VASP, 4 runs (99 to 102 atoms): 908 to 1,169 s each on 16 vCPUs (AMD EPYC).", "r²SCAN+rVV10 elastic constants in VASP, with no result: 1,570 s on 16 vCPUs (AMD EPYC)."]}